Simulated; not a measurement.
{"formula": "BaSiSe3", "space_group": "P2_1/c", "property": "effective masses", "method": {"name": "r²SCAN+rVV10 without spin–orbit coupling or phonons, as the bare bands' conductivity masses, averaged over each edge's carriers at 300 K", "program": "The DFT code and BoltzTraP2 26.3.1", "known_error": "In our tests against HSE06 with spin–orbit coupling, r²SCAN's mean masses were 8% off for the electrons of 12 semiconductors and 13% off for the holes of nine, which were mostly too light."}, "notes": ["A carrier's mass is the harmonic mean over directions.", "The distance to the next band is the least at one k-point, among the states within 0.1 eV of the edge.", "Coordinates of k are in the reciprocal axes of the conventional cell.", "The remaining notes are on the crystal's structure and ground state.", "The gap in r²SCAN+rVV10 is typically 20 to 30% too narrow, by our tests."], "structure": {"cell": {"a": 6.209, "b": 9.032, "c": 12.507, "beta": 107.61}, "sites": [["Ba", "4e", 0.1424, 0.1787, 0.1912], ["Si", "4e", 0.1171, 0.6048, 0.0965], ["Se", "4e", 0.0112, 0.1652, 0.9124], ["Se", "4e", 0.2062, 0.5478, 0.9343], ["Se", "4e", 0.3542, 0.5309, 0.2581]], "relaxed_in": "r²SCAN+rVV10", "starting_structure": "a calculated one from the Alexandria database"}, "values": {"electron_mass_mₑ": 2.2, "electron_masses_by_direction_mₑ": {"at 4° from c": 1.0, "along b": 4.6, "at 4° from the normal to the bc plane": 5.7}, "electron_density_of_states_mass_mₑ": 5.7, "effective_density_of_conduction_states_at_300_K_per_cm3": 3.4e+20, "conduction_bottom_at": "near k = (0.24, 0, −0.53)", "distance_to_the_next_conduction_band_eV": 0.0, "hole_mass_mₑ": 2.2, "hole_masses_by_direction_mₑ": {"along b": 1.7, "at 16° from the normal to the ab plane": 1.9, "at 16° from a": 4.0}, "hole_density_of_states_mass_mₑ": 2.1, "effective_density_of_valence_states_at_300_K_per_cm3": 7.5e+19, "valence_top_at": "zone-boundary point k = (0.5, 0, 0)", "distance_to_the_next_valence_band_eV": 0.11}, "ground_state": {"method": "r²SCAN+rVV10", "program": "dft", "energy_above_hull_meV_per_atom": 88, "magnetic_order": "none"}, "notes_on_the_results": {"notes": ["The remaining notes are on the crystal's structure and ground state.", "Another structure of this formula, one from Alexandria in space group C2/m, lies 65 meV per atom below the crystal."]}, "run_times": {"this_property": ["r²SCAN+rVV10 single point with band energies, 6 runs (20 atoms, 16 k-points): from 9 s (bands at 30 k-points) to 3.3 min (bands at 320 k-points) on 16 vCPUs, summing to 9.5 min.", "r²SCAN+rVV10 single point with band energies (20 atoms, 16 k-points, bands at 1 k-point): 29 s on 4 vCPUs (Intel Xeon).", "BoltzTraP2, band interpolation and Boltzmann transport (20 atoms, 10 bands, 623 irreducible k-points): 16 s on 4 vCPUs (AMD EPYC).", "Together these used 2.6 vCPU-hours."]}}